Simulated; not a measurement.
{"material": "amorphous P₀.₈La₀.₂O₂.₃ on monolayer MoS₂", "family": "amorphous insulators on monolayer channels", "design": {"channel": "MoS2", "host": "P", "guest": "La", "share": 0.2, "nitrogen": 0}, "what": "one periodic stack of amorphous P₀.₈La₀.₂O₂.₃ and monolayer MoS₂, with two interfaces", "formula": "La7Mo12H8O87P29S24", "method": "A stack is periodic, with one perfect trigonal prismatic sheet of 12 formula units between the two faces of a film of the insulator. The film was melted and quenched alone by the learned potential PET-MAD, with every mass set to 25 u, and four hydrogens on each face, which extra anions balance (two H₂O in an oxide). Restraints kept it within 21 Å, the anions apart, and each hydrogen on an anion near its face. That potential, with D3's dispersion, laid the sheet on the film and set the stack's height. Then r²SCAN+rVV10 relaxed its atoms for up to about eight steps at Γ, and r²SCAN at one other k-point lined up the sheet and the film's middle by the potentials at their atoms. The insulator's edges are medians over 6 cells of the glass alone, which PET-MAD quenched and r²SCAN relaxed. They are from PBE0 with 1/ε∞ of exact exchange, in one snapshot of PET-MAD's zero-point and 300 K vibrations. The sheet is cut from the 2H crystal, as r²SCAN+rVV10 relaxes that. Its edges are the free sheet's in HSE06, each moved as spin–orbit coupling moves r²SCAN's. The code is our DFT code, but for the crystal, the spin–orbit shifts and the glass's ε∞, which are VASP's.", "check_against_measurements": {"summary": "This method failed its check, against 20 barriers for holes by photoemission on MoS₂ and WS₂ of one or more layers. A change of insulator was 1.31 eV off (root mean square), where 0.5 was allowed and predicting no change gives 1.28. The values were 1.0 eV off, and the worst, one each of TiO₂ and ZnO, 2.5 eV. Three changes of channel on silica were 0.95 eV off, against 0.57. Six conduction edges by internal photoemission were from 0.4 eV too low to 1.4 eV too high. These figures are from before hydrogen was tethered to the anions in the melt. The channel's gap, which the barrier for electrons subtracts, is unchecked, as are the density, the permittivity and the bonds.", "properties": {}}, "caveats": ["The barriers rest on the dipoles of the film's faces, which the potential and the assumed amount of hydrogen set, and the standard errors leave that out. The potential feels no long-range field, and nothing keeps a film unpolarised. So a stack's barriers are for the film's middle, between faces whose own can differ by 2 eV. An insulator that is grown on a sheet may meet it quite differently, and its screening of the sheet's gap isn't included.", "A stack has a gap if r²SCAN gives it over 0.3 eV at its one k-point. The others are averaged in, and the mean is unsound if they are the majority.", "By our own rule, a cell is partly crystallised if its cations' strongest Bragg peak is over half a perfect crystal's. Glassy ones have 0.15 to 0.4 of it, and some lie between.", "The hybrid's gaps of these glasses can miss those of real films by about 2 eV either way. Silica's is 9.9 eV against a measured 8.9 (Afanas'ev and Stesmans, 2000).", "The quick quench leaves defects in some films, such as molecules of water, or silicon with under four anions."], "this_stack": {"electron_barrier_ev": 4.647, "hole_barrier_ev": 2.292, "r2scan_gap_at_one_k_point_ev": 0.038}, "mean_of_all_stacks": {"electron_barrier_ev": 3.267, "hole_barrier_ev": 3.674, "percent_with_a_gap": 68.75}, "partly_crystallised": false, "strongest_bragg_peak_of_the_cations": 0.216, "closest_pair_across_without_hydrogen": {"atoms": "S–O", "angstrom": 2.97}, "hydrogens_on_no_anion": 0, "oxygens_with_two_or_more_hydrogens": 1, "quench_ps": 14.7, "structure_from_learned_potential": {"lattice_angstrom": [[11.0, 0.0, 0.0], [-5.5, 9.526, 0.0], [0.0, 0.0, 26.504]], "sites_fractional": [["Mo", 0.1696, 0.6592, 0.0595], ["S", 0.8361, 0.3271, 0.9993], ["S", 0.8357, 0.3253, 0.1169], ["Mo", 0.3358, 0.9927, 0.0578], ["S", 0.0045, 0.6595, 0.001], ["S", 0.0026, 0.6593, 0.1182], ["Mo", 0.1689, 0.1602, 0.0579], ["S", 0.8364, 0.8249, 0.0007], ["S", 0.8357, 0.8265, 0.1176], ["Mo", 0.3348, 0.4926, 0.0588], ["S", 0.0014, 0.1595, 0.9995], ["S", 0.0028, 0.1604, 0.1167], ["Mo", 0.5022, 0.8256, 0.059], ["S", 0.1694, 0.4939, 0.0], ["S", 0.1683, 0.4919, 0.1176], ["Mo", 0.5016, 0.3263, 0.0578], ["S", 0.1682, 0.9925, 0.9996], ["S", 0.1709, 0.9954, 0.1168], ["Mo", 0.6684, 0.6591, 0.0591], ["S", 0.3351, 0.3273, 0.9993], ["S", 0.335, 0.3259, 0.1169], ["Mo", 0.8354, 0.9923, 0.0585], ["S", 0.5022, 0.6592, 0.0005], ["S", 0.5014, 0.6592, 0.1176], ["Mo", 0.6692, 0.1591, 0.0578], ["S", 0.3358, 0.8247, 0.0002], ["S", 0.3362, 0.8278, 0.1175], ["Mo", 0.8361, 0.4927, 0.0589], ["S", 0.5028, 0.1595, 0.999], ["S", 0.5018, 0.1599, 0.1157], ["Mo", 0.0033, 0.826, 0.0592], ["S", 0.6698, 0.4938, 0.0002], ["S", 0.6681, 0.4924, 0.1172], ["Mo", 0.0024, 0.3266, 0.0582], ["S", 0.6681, 0.9907, 0.9999], ["S", 0.6692, 0.9935, 0.1172], ["P", 0.8403, 0.3185, 0.6655], ["O", 0.2976, 0.9242, 0.5787], ["O", 0.3249, 0.471, 0.7458], ["P", 0.0319, 0.1737, 0.8049], ["P", 0.3275, 0.3914, 0.7958], ["O", 0.5518, 0.1111, 0.3914], ["P", 0.995, 0.6101, 0.851], ["P", 0.4094, 0.7735, 0.4752], ["O", 0.6182, 0.7118, 0.331], ["O", 0.2874, 0.2418, 0.5418], ["P", 0.6038, 0.6916, 0.5041], ["O", 0.8534, 0.9046, 0.6174], ["P", 0.489, 0.2856, 0.7471], ["O", 0.6062, 0.254, 0.3], ["O", 0.5401, 0.3775, 0.5985], ["O", 0.7168, 0.1213, 0.8948], ["P", 0.2111, 0.0423, 0.441], ["O", 0.9355, 0.6767, 0.8918], ["O", 0.5274, 0.1346, 0.5582], ["O", 0.9237, 0.3084, 0.3332], ["O", 0.7817, 0.3726, 0.2314], ["O", 0.8488, 0.4436, 0.4132], ["O", 0.193, 0.5433, 0.6957], ["O", 0.2313, 0.1053, 0.298], ["O", 0.6067, 0.4114, 0.4172], ["O", 0.3439, 0.272, 0.7725], ["O", 0.7094, 0.2311, 0.694], ["O", 0.6671, 0.5144, 0.883], ["O", 0.0625, 0.1185, 0.5901], ["O", 0.076, 0.7833, 0.5294], ["O", 0.7073, 0.5502, 0.2988], ["O", 0.1341, 0.7412, 0.8303], ["O", 0.0478, 0.6569, 0.2518], ["O", 0.0184, 0.0712, 0.6811], ["O", 0.1601, 0.3759, 0.574], ["La", 0.5163, 0.3137, 0.5053], ["O", 0.4521, 0.453, 0.3278], ["O", 0.0937, 0.9227, 0.6324], ["O", 0.3172, 0.2016, 0.4423], ["O", 0.5218, 0.5369, 0.5111], ["O", 0.3026, 0.7057, 0.2692], ["O", 0.3162, 0.7188, 0.8752], ["O", 0.9311, 0.2367, 0.6652], ["O", 0.0029, 0.878, 0.3237], ["O", 0.8159, 0.6587, 0.6017], ["O", 0.7258, 0.9434, 0.834], ["O", 0.4481, 0.1354, 0.7421], ["P", 0.7175, 0.8363, 0.8777], ["La", 0.4228, 0.2164, 0.358], ["O", 0.7183, 0.771, 0.5457], ["O", 0.1733, 0.3162, 0.8175], ["O", 0.4404, 0.7329, 0.7236], ["O", 0.2904, 0.7769, 0.5075], ["O", 0.0591, 0.9884, 0.4511], ["O", 0.4416, 0.2348, 0.891], ["O", 0.7776, 0.008, 0.7141], ["O", 0.8265, 0.6483, 0.3959], ["P", 0.2028, 0.2708, 0.579], ["P", 0.1775, 0.717, 0.2856], ["O", 0.0867, 0.6206, 0.6277], ["P", 0.8747, 0.3541, 0.4574], ["O", 0.6697, 0.7515, 0.4544], ["P", 0.7594, 0.5215, 0.4293], ["P", 0.2812, 0.7506, 0.8222], ["P", 0.7552, 0.1031, 0.8436], ["O", 0.6108, 0.3949, 0.7733], ["O", 0.7729, 0.5424, 0.4863], ["O", 0.524, 0.3029, 0.2168], ["P", 0.2289, 0.8718, 0.5261], ["O", 0.5536, 0.7206, 0.8754], ["P", 0.0026, 0.2741, 0.3727], ["O", 0.6143, 0.6955, 0.635], ["O", 0.9282, 0.1912, 0.8398], ["O", 0.1285, 0.6412, 0.3372], ["O", 0.8303, 0.3516, 0.6121], ["P", 0.0138, 0.9936, 0.628], ["O", 0.6962, 0.9867, 0.3923], ["P", 0.7916, 0.624, 0.8583], ["P", 0.3099, 0.6041, 0.7358], ["O", 0.9382, 0.4557, 0.6974], ["La", 0.3409, 0.6132, 0.3505], ["P", 0.443, 0.0478, 0.6013], ["O", 0.0801, 0.9255, 0.2331], ["O", 0.481, 0.3443, 0.6913], ["O", 0.2275, 0.8803, 0.2933], ["O", 0.7846, 0.7555, 0.8414], ["O", 0.4937, 0.9804, 0.6375], ["O", 0.6993, 0.1335, 0.7972], ["O", 0.1091, 0.7093, 0.7207], ["O", 0.9875, 0.1309, 0.3678], ["P", 0.9199, 0.1219, 0.7025], ["P", 0.4326, 0.2943, 0.6364], ["O", 0.7384, 0.2727, 0.4849], ["P", 0.6323, 0.2681, 0.2437], ["O", 0.2906, 0.2955, 0.6332], ["O", 0.4251, 0.4857, 0.8336], ["O", 0.0365, 0.0448, 0.808], ["La", 0.9254, 0.5484, 0.5584], ["La", 0.8499, 0.8891, 0.3898], ["O", 0.5314, 0.577, 0.2477], ["O", 0.4471, 0.8587, 0.3612], ["O", 0.4975, 0.7524, 0.5169], ["P", 0.081, 0.6009, 0.6833], ["O", 0.0096, 0.4904, 0.8647], ["O", 0.281, 0.9994, 0.4908], ["P", 0.7389, 0.7388, 0.604], ["O", 0.2467, 0.9865, 0.395], ["O", 0.5912, 0.1197, 0.2203], ["O", 0.2453, 0.616, 0.7885], ["O", 0.9217, 0.2639, 0.4266], ["O", 0.3875, 0.1334, 0.6346], ["La", 0.5515, 0.9973, 0.727], ["O", 0.3843, 0.8834, 0.7991], ["O", 0.0044, 0.2143, 0.7494], ["O", 0.9937, 0.4609, 0.4892], ["O", 0.347, 0.6562, 0.4389], ["P", 0.1297, 0.9522, 0.2905], ["P", 0.5545, 0.9757, 0.3937], ["O", 0.497, 0.9223, 0.4537], ["La", 0.879, 0.4881, 0.3139], ["P", 0.5858, 0.5755, 0.305], ["O", 0.1537, 0.3919, 0.3774], ["O", 0.8688, 0.5871, 0.8138], ["H", 0.5208, 0.0421, 0.2397], ["H", 0.5359, 0.394, 0.2261], ["H", 0.0421, 0.8255, 0.2263], ["H", 0.5957, 0.6608, 0.2297], ["H", 0.4888, 0.1857, 0.88], ["H", 0.5185, 0.6271, 0.8579], ["H", 0.5096, 0.3322, 0.8842], ["H", 0.4112, 0.7283, 0.8785]]}, "structure_after_r2scan": {"lattice_angstrom": [[11.0, 0.0, 0.0], [-5.5, 9.526, 0.0], [0.0, 0.0, 26.504]], "sites_fractional": [["Mo", 0.2615, 0.6722, 0.0575], ["S", 0.9273, 0.3386, 0.999], ["S", 0.9277, 0.3381, 0.1166], ["Mo", 0.4281, 0.0056, 0.0573], ["S", 0.094, 0.6717, 0.9991], ["S", 0.0954, 0.672, 0.1166], ["Mo", 0.2608, 0.1714, 0.0573], ["S", 0.9277, 0.8385, 0.9994], ["S", 0.9276, 0.8379, 0.1165], ["Mo", 0.4268, 0.5044, 0.0574], ["S", 0.0934, 0.1713, 0.9988], ["S", 0.0943, 0.1715, 0.1163], ["Mo", 0.5947, 0.838, 0.0574], ["S", 0.2603, 0.5049, 0.9987], ["S", 0.2607, 0.5051, 0.1161], ["Mo", 0.5937, 0.3378, 0.0577], ["S", 0.261, 0.0047, 0.9988], ["S", 0.2621, 0.0056, 0.1164], ["Mo", 0.7615, 0.671, 0.0579], ["S", 0.4274, 0.3378, 0.9988], ["S", 0.4262, 0.3381, 0.1158], ["Mo", 0.9271, 0.0048, 0.0579], ["S", 0.5951, 0.6707, 0.9995], ["S", 0.594, 0.6711, 0.1164], ["Mo", 0.761, 0.1718, 0.0578], ["S", 0.4284, 0.8386, 0.9986], ["S", 0.4282, 0.8387, 0.1162], ["Mo", 0.9279, 0.505, 0.0582], ["S", 0.5948, 0.1722, 0.9991], ["S", 0.5942, 0.172, 0.1162], ["Mo", 0.0948, 0.8386, 0.0579], ["S", 0.7612, 0.5038, 0.9996], ["S", 0.7607, 0.5043, 0.1169], ["Mo", 0.0937, 0.3381, 0.0576], ["S", 0.7613, 0.0053, 0.9993], ["S", 0.7604, 0.0046, 0.1167], ["P", 0.797, 0.3151, 0.6687], ["O", 0.2768, 0.9296, 0.5769], ["O", 0.2945, 0.4715, 0.7543], ["P", 0.9799, 0.1546, 0.806], ["P", 0.2763, 0.3766, 0.8021], ["O", 0.5512, 0.1224, 0.3827], ["P", 0.9526, 0.5933, 0.8585], ["P", 0.4022, 0.7899, 0.4703], ["O", 0.6338, 0.7305, 0.3296], ["O", 0.2315, 0.2385, 0.5406], ["P", 0.599, 0.7107, 0.5001], ["O", 0.82, 0.8777, 0.6231], ["P", 0.4377, 0.282, 0.7481], ["O", 0.6148, 0.2922, 0.303], ["O", 0.4821, 0.3812, 0.5995], ["O", 0.6546, 0.0757, 0.8969], ["P", 0.1953, 0.0395, 0.4376], ["O", 0.8858, 0.6581, 0.8969], ["O", 0.4956, 0.1544, 0.556], ["O", 0.9296, 0.3325, 0.3307], ["O", 0.7861, 0.3633, 0.2329], ["O", 0.8204, 0.4186, 0.4122], ["O", 0.15, 0.5248, 0.702], ["O", 0.2209, 0.1102, 0.2969], ["O", 0.5787, 0.3912, 0.4208], ["O", 0.2924, 0.2589, 0.777], ["O", 0.6713, 0.231, 0.7002], ["O", 0.619, 0.4771, 0.8914], ["O", 0.0093, 0.1006, 0.5905], ["O", 0.0589, 0.7717, 0.5284], ["O", 0.7008, 0.5756, 0.2764], ["O", 0.0817, 0.7258, 0.8333], ["O", 0.0408, 0.6656, 0.2488], ["O", 0.9716, 0.063, 0.6829], ["O", 0.0948, 0.3577, 0.5759], ["La", 0.4643, 0.3281, 0.5071], ["O", 0.4709, 0.4705, 0.3283], ["O", 0.075, 0.9334, 0.6371], ["O", 0.2891, 0.2007, 0.4402], ["O", 0.5041, 0.5566, 0.5073], ["O", 0.2963, 0.7129, 0.2632], ["O", 0.2773, 0.7285, 0.878], ["O", 0.886, 0.2303, 0.6669], ["O", 0.9991, 0.8744, 0.3215], ["O", 0.795, 0.6429, 0.5943], ["O", 0.6808, 0.9082, 0.8367], ["O", 0.4047, 0.1346, 0.7419], ["P", 0.6667, 0.8011, 0.8812], ["La", 0.4116, 0.2261, 0.3565], ["O", 0.7103, 0.7786, 0.5434], ["O", 0.1166, 0.3025, 0.8182], ["O", 0.3953, 0.7265, 0.7265], ["O", 0.2872, 0.7904, 0.5055], ["O", 0.0404, 0.978, 0.4434], ["O", 0.447, 0.1831, 0.9031], ["O", 0.7243, 0.9944, 0.7107], ["O", 0.7924, 0.6164, 0.3893], ["P", 0.1435, 0.2566, 0.5797], ["P", 0.1728, 0.725, 0.2812], ["O", 0.0574, 0.6032, 0.6289], ["P", 0.9056, 0.3805, 0.4544], ["O", 0.6706, 0.7616, 0.4507], ["P", 0.7347, 0.4996, 0.4282], ["P", 0.2345, 0.7478, 0.8244], ["P", 0.7016, 0.0642, 0.846], ["O", 0.5578, 0.3959, 0.7737], ["O", 0.7561, 0.5335, 0.4841], ["O", 0.5384, 0.3156, 0.2149], ["P", 0.2096, 0.8706, 0.5243], ["O", 0.5005, 0.6963, 0.8816], ["P", 0.0069, 0.2861, 0.3662], ["O", 0.5837, 0.6656, 0.6264], ["O", 0.8739, 0.161, 0.8439], ["O", 0.1279, 0.6516, 0.3333], ["O", 0.7825, 0.348, 0.6157], ["P", 0.9778, 0.9845, 0.6313], ["O", 0.6916, 0.9963, 0.3928], ["P", 0.7376, 0.5875, 0.8642], ["P", 0.2685, 0.5965, 0.7411], ["O", 0.8998, 0.4523, 0.7], ["La", 0.3405, 0.6225, 0.344], ["P", 0.4169, 0.0614, 0.5989], ["O", 0.0727, 0.9366, 0.2305], ["O", 0.4192, 0.3372, 0.6931], ["O", 0.2255, 0.8893, 0.2884], ["O", 0.7192, 0.71, 0.844], ["O", 0.4786, 0.0019, 0.6341], ["O", 0.6457, 0.0948, 0.7998], ["O", 0.0804, 0.7051, 0.72], ["O", 0.9746, 0.1367, 0.3593], ["P", 0.8683, 0.1099, 0.7025], ["P", 0.379, 0.2901, 0.6373], ["O", 0.8064, 0.3021, 0.4965], ["P", 0.635, 0.2748, 0.2472], ["O", 0.2309, 0.2787, 0.6334], ["O", 0.364, 0.4552, 0.8449], ["O", 0.9951, 0.0314, 0.8076], ["La", 0.9121, 0.5243, 0.553], ["La", 0.8404, 0.8904, 0.3844], ["O", 0.4905, 0.6043, 0.2541], ["O", 0.4526, 0.871, 0.3535], ["O", 0.5034, 0.7834, 0.5105], ["P", 0.0463, 0.5901, 0.6846], ["O", 0.9809, 0.4852, 0.876], ["O", 0.2547, 0.9996, 0.49], ["P", 0.7173, 0.7212, 0.5994], ["O", 0.2465, 0.9906, 0.3939], ["O", 0.5696, 0.1141, 0.2334], ["O", 0.2047, 0.6102, 0.7937], ["O", 0.9498, 0.2881, 0.4231], ["O", 0.3521, 0.1352, 0.6341], ["La", 0.5009, 0.9911, 0.7254], ["O", 0.3292, 0.8784, 0.7983], ["O", 0.9429, 0.1943, 0.7524], ["O", 0.0271, 0.5168, 0.4724], ["O", 0.3453, 0.6711, 0.4346], ["P", 0.1242, 0.9569, 0.2877], ["P", 0.5505, 0.9867, 0.389], ["O", 0.4783, 0.9374, 0.4466], ["La", 0.871, 0.5102, 0.3134], ["P", 0.5868, 0.5959, 0.2995], ["O", 0.164, 0.3906, 0.3659], ["O", 0.8186, 0.5488, 0.8218], ["H", 0.5309, 0.0499, 0.2616], ["H", 0.5705, 0.4144, 0.2218], ["H", 0.0268, 0.8362, 0.2232], ["H", 0.5336, 0.6934, 0.2369], ["H", 0.5092, 0.1477, 0.8944], ["H", 0.4542, 0.5985, 0.8654], ["H", 0.5, 0.2819, 0.8942], ["H", 0.3683, 0.7302, 0.8807]]}, "definitions": "The barrier for holes is the channel's valence edge less the insulator's, and that for electrons is the insulator's conduction edge less the channel's. By our own rule, the glass's valence edge passes over one filled level for every 20 anions, which in oxides usually puts it 0.2 to 0.7 eV under the highest, and with nitrogen can put it further. Its conduction edge passes over up to as many empty levels that are spread over fewer than ten atoms.", "run_times": ["r²SCAN and HSE06 on the channel in our DFT code, 2 runs (3 to 12 atoms): 8 to 30 s each on 16 vCPUs (AMD EPYC, Intel Xeon).", "melt, quench and vibrations of the glass with PET-MAD, 6 runs (99 atoms): 812 to 2,364 s each on 4 vCPUs (AMD EPYC, Intel Xeon).", "r²SCAN relaxation of the glass in our DFT code, 6 runs (99 atoms): 220 to 445 s each on 16 vCPUs (AMD EPYC).", "levels of the glass in our DFT code, once with HSE06 and twice with dielectric-dependent PBE0, 6 runs (99 atoms): 234 to 857 s each on 16 vCPUs (AMD EPYC, Intel Xeon).", "melt and quench of the film with PET-MAD, 16 runs (131 atoms): 2,027 to 2,880 s each on 4 vCPUs (AMD EPYC).", "relaxation of the sheet on the film with PET-MAD and D3, 16 runs (167 atoms): 329 to 934 s each on 4 vCPUs (AMD EPYC).", "r²SCAN+rVV10 relaxation of the stack in our DFT code, 16 runs (167 atoms): 73 to 300 s each on 16 vCPUs (AMD EPYC, Intel Xeon)."]}